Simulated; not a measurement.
{"formula": "K2ScCrSe4", "space_group": "P2/m", "property": "relaxed structure and formation energy", "method": {"name": "r²SCAN+rVV10", "program": "dft"}, "notes": ["A learned potential took the relaxation's first steps, and DFT finished it. No distortion of lower symmetry was looked for, except any that an order of spins or orbitals brings, so the crystal may be unstable against one.", "The hull is built from a list of measured and predicted phases of these elements, in the same method. Most of those were relaxed by a learned potential and then loosely by DFT, which in a few left the potential's cell as it was.", "In our tests the cohesive energies of 22 transition metals missed by 0.4 eV per atom on average, and a compound carries its elements' errors in proportion.", "A label such as K1 counts that element's sites, in the structure's order.", "Our list of phases has no other structure of this formula, so none was compared.", "Its gap is called direct or indirect in the zone of the magnetic cell, which is twice as large as the crystal's primitive cell and folds its bands.", "Without a U, the gap in r²SCAN+rVV10 of a compound with moments on an open d shell can be several times too narrow.", "r²SCAN+rVV10 can choose the wrong magnetic order, or give one to a crystal that really has none."], "values": {"formation_energy_eV_per_atom": -1.487, "energy_above_hull_meV_per_atom": 24, "cohesive_energy_eV_per_atom": 4.06, "band_gap_eV": 1.25, "gap_is_direct": false, "least_direct_gap_eV": 1.4, "density_g_per_cm3": 4.17, "volume_Å3_per_atom": 24.45, "magnetic_order": "antiferromagnetic", "kind_of_order_is_decided_in_this_method": true, "net_moment_μB_per_formula_unit": 0.0, "dimensions_of_bonding": 3, "is_polar": false, "nearest_neighbours_Å": {"Cr–Se": 2.61, "Sc–Se": 2.7, "K–Se": 3.17}, "neighbours": {"K1": "6 Se (2 at 3.26 and 4 at 3.27 Å)", "K2": "6 Se (4 at 3.17 and 2 at 3.19 Å)", "Sc": "6 Se (4 at 2.70 and 2 at 2.71 Å) [ScSe₆ octahedron, angles 84 to 96°]", "Cr": "6 Se at 2.61 Å [CrSe₆ octahedron, angles 83 to 97°]", "Se1": "1 Cr at 2.61 Å, 2 Sc at 2.70 Å and 3 K (2 at 3.17 and 1 at 3.26 Å)", "Se2": "2 Cr at 2.61 Å, 1 Sc at 2.71 Å and 3 K (1 at 3.19 and 2 at 3.27 Å)"}, "shortest_distances_of_other_pairs_Å": {"K–K": 3.89, "Sc–Cr": 3.89, "Sc–Sc": 3.9, "Cr–Cr": 3.9}, "lowest_mixture_of_other_formulas": [{"formula": "KCrSe2", "space_group": "R-3m", "share_of_atoms": 0.5, "formation_energy_eV_per_atom": -1.133, "structure_is_by_analogy": true}, {"formula": "KScSe2", "space_group": "R-3m", "share_of_atoms": 0.5, "formation_energy_eV_per_atom": -1.891, "structure_is_by_analogy": true}], "energy_above_that_mixture_meV_per_atom": 24}, "structure": {"cell": {"a": 6.728, "b": 3.896, "c": 7.798, "beta": 106.9}, "sites": [["K", "1a", 0, 0, 0], ["K", "1e", 0.5, 0.5, 0], ["Sc", "1f", 0, 0.5, 0.5], ["Cr", "1g", 0.5, 0, 0.5], ["Se", "2m", 0.2424, 0, 0.6943], ["Se", "2n", 0.2828, 0.5, 0.3132]], "relaxed_in": "r²SCAN+rVV10", "before_relaxation": {"source": "a calculated one from the Alexandria database", "space_group": "P2/m", "cell": {"a": 6.787, "b": 3.937, "c": 7.901, "beta": 106.83}, "sites": [["K", "1a", 0, 0, 0], ["K", "1e", 0.5, 0.5, 0], ["Sc", "1f", 0, 0.5, 0.5], ["Cr", "1g", 0.5, 0, 0.5], ["Se", "2m", 0.2422, 0, 0.6922], ["Se", "2n", 0.2848, 0.5, 0.3163]]}}, "notes_on_the_results": {"notes": ["Through its 6 Se, Sc shares edges with 2 Sc and 4 Cr. Through its 6 Se, Cr shares edges with 4 Sc and 2 Cr. That count leaves out K.", "The formation energy is relative to bcc K, hcp Sc (ferromagnetic in r²SCAN+rVV10, unlike the real metal; the moments lower that metal by about 40 meV per Sc atom), antiferromagnetic bcc Cr and trigonal Se."], "on_the_method": {"known_error": "On compounds with a large volume per atom in our tests, it missed measured formation enthalpies by 0.06 eV per atom and volumes by 1.7% on average. Its competing phases and elements may have used any of our builds. Put on one zero, their energies agreed within 0.13 meV per atom in nine of ten, but about one magnetic run in fifty ended in another state."}}, "run_times": {"relaxation_and_ground_state": ["The learned potential PET-OMat, first guess at the structure, which DFT may not use (8 atoms): 9 s on 4 vCPUs (AMD EPYC).", "r²SCAN+rVV10 single point, 14 runs: from 12 s (8 atoms, 32 k-points, light settings) to 32 s (16 atoms, 18 k-points, spin-polarised, light settings) on 4 vCPUs (Intel Xeon), summing to 4.9 min.", "r²SCAN+rVV10 single point, 3 runs (spin-polarised): from 12 s (8 atoms, 200 k-points) to 28 s (16 atoms, 100 k-points) on 16 vCPUs (Intel Xeon), summing to 53 s.", "r²SCAN+rVV10 relaxation (8 atoms, 50 k-points, spin-polarised, 5 steps): 17 s on 16 vCPUs (Intel Xeon).", "r²SCAN+rVV10 single point with band energies, 3 runs (16 atoms, 100 k-points, spin-polarised): from 36 s (bands at 20 k-points) to 46 s (bands at 72 k-points) on 16 vCPUs (Intel Xeon), summing to 2.0 min.", "Together these used 70 vCPU-minutes."]}}